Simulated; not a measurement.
{"formula": "KSi2O3N", "space_group": "P6_322", "property": "electric field gradients and quadrupole couplings", "method": {"name": "r²SCAN", "program": "dft", "known_error": "In our tests on 74 crystals, 83 quadrupole couplings of various elements lay typically 10% from the measured ones, and within 25% four times in five, though small ones can be far off."}, "notes": ["The gradients are for atoms at rest. Vzz is the tensor's principal value of largest size. A coupling is the size of eQVzz/h, for the isotope's tabulated quadrupole moment Q (Stone, IAEA, INDC(NDS)-0833, 2021).", "The remaining notes are on the crystal's structure and ground state.", "The gap in r²SCAN is typically 20 to 30% too narrow, by our tests."], "structure": {"cell": {"a": 4.965, "c": 9.038}, "sites": [["K", "2b", 0, 0, 0.25], ["Si", "4f", "1/3", "2/3", 0.0694], ["O", "6g", 0.6061, 0, 0], ["N", "2c", "1/3", "2/3", 0.25]], "relaxed_in": "r²SCAN", "starting_structure": "a calculated one, made by putting other elements into a structure from the Materials Project or the Crystallography Open Database and relaxing it with the learned potential PET-OMat"}, "values": {"sites": {"K": {"Vzz_1e21_V_per_m2": 1.61, "asymmetry": 0.0, "isotope": "39K", "quadrupole_coupling_size_MHz": 2.35, "highest_NQR_line_MHz": 1.18}, "Si": {"Vzz_1e21_V_per_m2": -4.21, "asymmetry": 0.0}, "O": {"Vzz_1e21_V_per_m2": 8.73, "asymmetry": 0.36, "isotope": "17O", "quadrupole_coupling_size_MHz": 5.4, "highest_NQR_line_MHz": 1.58}, "N": {"Vzz_1e21_V_per_m2": 3.45, "asymmetry": 0.0, "Vzz_axis": "along c (towards a neighbouring Si)", "isotope": "14N", "quadrupole_coupling_size_MHz": 1.71, "highest_NQR_line_MHz": 1.28}}}, "ground_state": {"method": "r²SCAN", "program": "dft", "energy_above_hull_meV_per_atom": 14, "magnetic_order": "none"}, "notes_on_the_results": {"notes": ["By Löwdin's projections, N's p orbital along the axis of Vzz holds 1.45 electrons, and the two across it 1.67 each on average. These counts move charge from anions to cations, so they compare only between sites with like neighbours, and to about 0.03 electron. In our tests such counts followed large changes of a gradient, but not always those of about 10%."]}, "run_times": {"this_property": ["r²SCAN single point with electric field gradients (14 atoms, 256 k-points): 10 s on 4 vCPUs (Intel Xeon).", "r²SCAN single point (14 atoms, 256 k-points): 13 s on 4 vCPUs (Intel Xeon).", "Together these used 92 vCPU-seconds."]}}